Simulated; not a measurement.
{"formula": "HgSn3SbAs", "space_group": "P2_1/m", "property": "Mössbauer parameters", "of": {"nucleus": "121Sb"}, "method": {"name": "r²SCAN+rVV10", "program": "dft", "known_error": "In our tests its isomer shifts missed 16 measured ones by 0.5 mm/s on average, and its quadrupole couplings missed 83 measured ones of various elements, three of them Sb's, by 10% in the median."}, "notes": ["The parameters are for atoms at rest. Velocities are for the γ ray of 37.13 keV. The coupling is eQVzz, for the ground level's tabulated quadrupole moment Q of −543 mb (Stone, IAEA, INDC(NDS)-0833, 2021).", "The isomer shift is against InSb, from the density at the nucleus by a straight line that is fitted to the measured shifts of 16 sites. In our tests that line put InSb itself at +0.47 mm/s, and not at zero. How well it ranks similar crystals hasn't been tested.", "Spin–orbit coupling is left out, which can move the gradients at and beside Hg, Sn and Sb. In our tests it moved some heavy elements' by next to nothing, and Bi's in Bi₂Se₃ by over half.", "Where the asymmetry is near 1, the signs and Vzz's axis say little."], "caution": "Some of these results are doubtful; see the notes after them.", "structure": {"cell": {"a": 8.668, "b": 4.124, "c": 8.879, "beta": 93.54}, "sites": [["Hg", "2e", 0.1204, 0.25, 0.1598], ["Sn", "2e", 0.1469, 0.25, 0.8332], ["Sn", "2e", 0.615, 0.25, 0.8457], ["Sn", "2e", 0.6255, 0.25, 0.4911], ["Sb", "2e", 0.13, 0.25, 0.4922], ["As", "2e", 0.6186, 0.25, 0.1634]], "relaxed_in": "r²SCAN+rVV10", "starting_structure": "a calculated one from the Alexandria database"}, "values": {"sites": {"Sb": {"isomer_shift_mm_per_s": -1.84, "quadrupole_coupling_mm_per_s": -2.64, "Vzz_1e21_V_per_m2": 6.03, "asymmetry": 0.96, "Vzz_axis": "at 82° to its shortest bond (to Hg)"}}}, "ground_state": {"method": "r²SCAN+rVV10", "program": "dft", "energy_above_hull_meV_per_atom": 69, "magnetic_order": "none"}, "notes_on_the_results": {"notes": ["At Sb, a coarser mesh of k-points changes the quadrupole coupling by 0.39 mm/s.", "By Löwdin's projections, Sb's valence shell holds 1.72 s and 3.35 p electrons, of which the p orbital along the axis of Vzz holds 1.05 electrons, and the two across it 1.15 each on average. These counts move charge from anions to cations, so they compare only between sites with like neighbours, and to about 0.03 electron. In our tests an imbalance of under 0.2 electron followed the gradient poorly. In a few test crystals an s electron was worth about −19 mm/s of shift, and a p electron +1."]}, "run_times": {"this_property": ["r²SCAN+rVV10 single point with electric field gradients, 2 runs (12 atoms): 17 s (300 k-points) and 35 s (616 k-points) on 16 vCPUs (AMD EPYC).", "r²SCAN+rVV10 single point (12 atoms, 300 k-points): 34 s on 16 vCPUs (AMD EPYC).", "Together these used 23 vCPU-minutes."]}}